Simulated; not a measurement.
{"formula": "Pd7Au3In", "space_group": "P1", "property": "Mössbauer parameters", "of": {"nucleus": "197Au"}, "method": {"name": "r²SCAN", "program": "dft", "known_error": "Those of linear gold(I) were 11 to 38% too small, and those of square-planar gold(III) up to 1.9 mm/s off, most of all where the measured one is near zero."}, "notes": ["Spin–orbit coupling is left out, which can move the gradients at and beside Au and In. In our tests it moved some heavy elements' by next to nothing, and Bi's in Bi₂Se₃ by over half.", "Where the asymmetry is near 1, the signs and Vzz's axis say little."], "caution": "Some of these results are doubtful; see the notes after them.", "structure": {"cell": {"a": 4.885, "b": 4.918, "c": 7.465, "alpha": 89.98, "beta": 95.97, "gamma": 99.77}, "sites": [["Pd", "1a", 0, 0, 0], ["Pd", "1a", 0.0852, 0.1823, 0.3657], ["Pd", "1a", 0.268, 0.5444, 0.0923], ["Pd", "1a", 0.3572, 0.727, 0.4587], ["Pd", "1a", 0.6264, 0.2733, 0.5472], ["Pd", "1a", 0.7231, 0.4553, 0.9109], ["Pd", "1a", 0.9045, 0.818, 0.6371], ["Au", "1a", 0.4589, 0.9095, 0.8199], ["Au", "1a", 0.539, 0.0916, 0.1856], ["Au", "1a", 0.817, 0.6374, 0.2761], ["In", "1a", 0.167, 0.3622, 0.7261]], "relaxed_in": "r²SCAN", "starting_structure": "a calculated one from the Alexandria database"}, "values": {"sites": {"Au1": {"isomer_shift_mm_per_s": null, "quadrupole_splitting_mm_per_s": 0.69, "Vzz_1e21_V_per_m2": 5.91, "asymmetry": 0.81, "Vzz_axis": "at 68° to its shortest bond (to Pd)"}, "Au2": {"isomer_shift_mm_per_s": null, "quadrupole_splitting_mm_per_s": -0.08, "Vzz_1e21_V_per_m2": -0.69, "asymmetry": 0.56, "Vzz_axis": "towards a neighbouring Pd"}, "Au3": {"isomer_shift_mm_per_s": null, "quadrupole_splitting_mm_per_s": -0.07}}}, "ground_state": {"method": "r²SCAN", "program": "dft", "energy_above_hull_meV_per_atom": 6, "magnetic_order": "none"}, "notes_on_the_results": {"notes": ["The parameters are for atoms at rest. Velocities are for the γ ray of 77.3 keV. The splitting has the sign of eQVzz, for the ground level's tabulated quadrupole moment Q of +547 mb (Stone, IAEA, INDC(NDS)-0833, 2021). A site's number counts its element's sites in the structure's order.", "At Au1 the isomer shift comes out as +0.90 mm/s.", "At Au2 the isomer shift comes out as +0.58 mm/s.", "At Au2, a coarser mesh of k-points changes the quadrupole splitting by 0.02 mm/s.", "At Au3 the isomer shift comes out as +0.79 mm/s.", "At Au3, a coarser mesh of k-points changes the quadrupole splitting by 0.02 mm/s.", "So its gradient, in 10²¹ V/m², isn't given as a value: Vzz = −0.64 at 24° to its shortest bond (to Pd) and η = 0.62.", "By Löwdin's projections in the DFT code, Au1's d orbitals hold 9.70 electrons, and dxy + dx²−y² − (dxz + dyz)/2 − dz² is +0.02, with z along the axis of Vzz; Au2's d orbitals hold 9.73 electrons, and dxy + dx²−y² − (dxz + dyz)/2 − dz² is 0.00, with z along the axis of Vzz; Au3's d orbitals hold 9.72 electrons, and dxy + dx²−y² − (dxz + dyz)/2 − dz² is 0.00, with z along the axis of Vzz. These counts move charge from anions to cations, so they compare only between sites with like neighbours, and to about 0.03 electron. A positive imbalance makes Vzz more positive, but uneven p orbitals, which aren't counted, often outweigh it.", "The isomer shift is against a source in Pt, from the density at the nucleus by a straight line that is fitted to the measured shifts of 12 sites. It misses those by nearly a fifth of their range, so the shift isn't given as a value."]}, "run_times": {"this_property": ["r²SCAN single point with electric field gradients (11 atoms, 1,080 k-points): 54 s on 16 vCPUs (Intel Xeon).", "r²SCAN single point with electric field gradients on a coarser k-mesh as a check (11 atoms, 540 k-points): 65 s on 16 vCPUs (Intel Xeon).", "r²SCAN single point (11 atoms, 540 k-points): 72 s on 16 vCPUs (AMD EPYC).", "Together these used 51 vCPU-minutes."]}}